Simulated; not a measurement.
{"formula": "Tl3Ce2PrS6", "space_group": "C2/m", "property": "effective masses", "method": {"name": "r²SCAN+rVV10 without spin–orbit coupling or phonons, as the bare bands' conductivity masses, averaged over each edge's carriers at 300 K", "program": "Our DFT code and BoltzTraP2 26.3.1"}, "notes": ["A carrier's mass is the harmonic mean over directions.", "The distance to the next band is the least at one k-point, among the states within 0.1 eV of the edge.", "A density-of-states mass is that of one band with both spins which would hold as many carriers.", "Spin–orbit coupling on its heavy atoms can change the masses markedly.", "Real 4f levels, which are left out, can lie within the gap, and then take the place of a band edge.", "The moments are held in their order, which a real crystal may have lost at 300 K. Another order, even of nearly the same energy, can halve or double a heavy mass.", "Values are capped at 50 mₑ. A heavier mass is only rough, and the interpolation's noise can make it far too light.", "Coordinates of k are in the reciprocal axes of the conventional cell.", "The remaining notes are on the crystal's structure and ground state.", "Pr is calculated as trivalent, with its 4f electrons held in the core, so their moment and levels are left out. Its PAW file is pslibrary's, regenerated with an added f projector that was set by agreement with VASP.", "r²SCAN leaves the 4f electron of trivalent Ce at the Fermi level, which can make an insulator a metal. A partly filled 4f shell has several states in r²SCAN, and a calculation can end in one that is up to 0.1 eV per atom above the lowest.", "The ground state leaves out spin–orbit coupling, which may narrow or close its gap.", "r²SCAN+rVV10 can choose the wrong magnetic order, or give one to a crystal that really has none."], "caution": "Some of these results are doubtful; see the notes after them.", "values": {"electron_mass_mₑ": 7.3, "electron_masses_by_direction_mₑ": {"along a": 5.8, "normal to the ab plane": 7.9, "along b": 8.9}, "electron_density_of_states_mass_mₑ": 7.8, "effective_density_of_conduction_states_at_300_K_per_cm3": 5.4e+20, "conduction_bottom_at": "near k = (0.31, 0, −0.32)", "distance_to_the_next_conduction_band_of_its_spin_eV": 0.0, "distance_to_the_conduction_bottom_of_the_other_spin_eV": 0.31, "hole_mass_mₑ": "over 50", "hole_masses_by_direction_mₑ": {"along a": 36, "along b": 37, "normal to the ab plane": "over 50"}, "hole_density_of_states_mass_mₑ": 13, "effective_density_of_valence_states_at_300_K_per_cm3": 1.2e+21, "valence_top_at": "zone-boundary point k = (0, 0, 0.5)", "distance_to_the_next_valence_band_of_its_spin_eV": 0.0, "distance_to_the_valence_top_of_the_other_spin_eV": 1.03}, "structure": {"cell": {"a": 7.26, "b": 12.575, "c": 7.779, "beta": 108.13}, "sites": [["Tl", "2a", 0, 0, 0], ["Tl", "4g", 0, 0.3335, 0], ["Ce", "4h", 0, 0.1667, 0.5], ["Pr", "2d", 0, 0.5, 0.5], ["S", "4i", 0.2346, 0, 0.7072], ["S", "8j", 0.2363, 0.3328, 0.7074]], "relaxed_in": "r²SCAN+rVV10", "starting_structure": "a calculated one from the Alexandria database"}, "ground_state": {"method": "r²SCAN+rVV10", "program": "our DFT code", "energy_above_hull_meV_per_atom": 0, "magnetic_order_without_the_4f_moments_of_Pr": "ferromagnetic", "kind_of_order_is_decided_in_this_method": false}, "notes_on_the_results": {"notes": ["Holes, whose edge lies at the zone-boundary point k = (0, 0, 0.5): 35.8 mₑ along a, 36.7 along b and 600 normal to the ab plane, with a harmonic mean of 53. Their density-of-states mass, that of one band with both spins which would hold as many carriers as all their valleys do, is 13.5 mₑ. At the edge's own wavevector, the next band of its spin lies 0.09 eV lower. Among the states within 0.1 eV of the edge, that vertical distance falls to zero. The other spin's edge lies about 1.03 eV lower.", "HSE06 puts the conduction bottom at zone-boundary point k = (0.5, 0.5, −0.5), so the electrons' masses may differ from these.", "HSE06 puts the valence top in the other spin, so the holes' masses may differ from these.", "The gap of these bands, 0.81 eV, is well under HSE06's, 2.41, so their edges may be other states than the real ones, or have other shapes.", "The conduction band may be cerium's 4f, which r²SCAN misplaces.", "The remaining notes are on the crystal's structure and ground state.", "The magnetic order is undecided, since the lowest states are too close to rank with confidence.", "The gap depends on the order: in r²SCAN+rVV10 and on the same k-points, another state, with opposed spins and no net moment, has a gap that is 0.13 eV wider.", "Beside the open 4f shell of trivalent Ce, the gap in r²SCAN+rVV10 usually opens at the 4f levels, and one of this size was typically a third of HSE06's in our tests."], "on_the_method": {"known_error": "We have no test on magnets or on bands as narrow as its electrons' and holes', whose masses depend strongly on the functional, and whose real carriers often hop as small polarons."}}, "run_times": {"this_property": ["Our DFT code, r²SCAN+rVV10 single point with band energies, 6 runs (12 atoms, 5×5×5 k-mesh, spin-polarised): from 39 s (bands at 55 k-points) to 5.8 min (bands at 274 k-points) on 16 vCPUs, summing to 16 min.", "BoltzTraP2, band interpolation and Boltzmann transport (12 atoms, 14 bands, 591 irreducible k-points): 9 s on 4 vCPUs (AMD EPYC).", "Together these used 4.2 vCPU-hours."]}}